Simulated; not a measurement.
{"formula": "Ni15CuSb4", "space_group": "P4/mmm", "property": "Bader charges", "method": {"name": "r²SCAN, with Bader's analysis of the density", "program": "our DFT code", "known_error": "In our tests on over 100 crystals, our DFT code's and VASP's mean charges of an element differed by 0.01 e in the median, and by about 0.3 e at most, in perchlorates, where our DFT code's match a calculation with all the electrons."}, "notes": ["Sites are numbered by element in the order of the structure's list, and are given only where an element's atoms differ by 0.05 e or more.", "A Bader charge is not an oxidation state: in a salt it's usually smaller, and in an alloy it also counts how the atoms share the space.", "Our own script averages the atoms' charges, and gives any maximum of the density on a bond between two like atoms of a non-metal or metalloid to those atoms.", "Electrons between the atoms, as in an electride, count as an atom's unless the density has a maximum there.", "The values leave out spin–orbit coupling.", "The remaining notes are on the crystal's structure and ground state.", "r²SCAN can give a metal moments that are too large, or that the real one lacks, and can choose the wrong order."], "caution": "The crystal's structure or ground state is in some doubt; see the notes after the results.", "structure": {"cell": {"a": 3.68, "c": 18.019}, "sites": [["Ni", "1a", 0, 0, 0], ["Ni", "2e", 0, 0.5, 0.5], ["Ni", "2g", 0, 0, 0.1967], ["Ni", "2g", 0, 0, 0.3984], ["Ni", "4i", 0, 0.5, 0.0904], ["Ni", "4i", 0, 0.5, 0.2956], ["Cu", "1c", 0.5, 0.5, 0], ["Sb", "2h", 0.5, 0.5, 0.1893], ["Sb", "2h", 0.5, 0.5, 0.3969]], "relaxed_in": "r²SCAN", "starting_structure": "a calculated one from the Alexandria database"}, "values": {"mean_charges_e": {"Ni": -0.09, "Cu": 0.03, "Sb": 0.33}, "charges_of_unlike_sites_e": {"Ni1": 0.01, "Ni2": -0.1, "Ni3": -0.12, "Ni4": -0.11, "Ni5": -0.08, "Ni6": -0.1}, "mean_basin_volumes_Å3": {"Ni": 11.3, "Cu": 10.7, "Sb": 16.1}}, "ground_state": {"method": "r²SCAN", "program": "our DFT code", "energy_above_hull_meV_per_atom": 35, "magnetic_order": "ferromagnetic", "kind_of_order_is_decided_in_this_method": false}, "notes_on_the_results": {"notes": ["The remaining notes are on the crystal's structure and ground state.", "The magnetic order is undecided, since the lowest states are too close to rank with confidence."]}, "run_times": {"this_property": ["Our DFT code, r²SCAN single point with Bader charges (20 atoms, 900 k-points, spin-polarised): 8.2 min on 16 vCPUs (Intel Xeon)."]}}